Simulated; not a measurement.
{"formula": "Sr2V2O7", "space_group": "P-1", "property": "effective masses", "method": {"name": "r²SCAN without spin–orbit coupling or phonons, as the bare bands' conductivity masses, averaged over each edge's carriers at 300 K", "program": "The DFT code and BoltzTraP2 26.3.1"}, "notes": ["A carrier's mass is the harmonic mean over directions.", "The distance to the next band is the least at one k-point, among the states within 0.1 eV of the edge.", "A density-of-states mass gives the effective density of states at 300 K, and can lie under the conductivity mass where a band isn't parabolic.", "Values are capped at 50 mₑ. A heavier mass is only rough, and the interpolation's noise can make it far too light.", "Coordinates of k are in the reciprocal axes of the conventional cell.", "The remaining notes are on the crystal's structure and ground state.", "In our tests on thirteen oxides of pentavalent V, the gap in r²SCAN was from 13% narrower than the measured one to 30% wider, and more often wider."], "caution": "Some of these results are doubtful; see the notes after them.", "structure": {"cell": {"a": 7.051, "b": 7.098, "c": 12.981, "alpha": 99.21, "beta": 93.59, "gamma": 90.84}, "sites": [["Sr", "2i", 0.0751, 0.3419, 0.3444], ["Sr", "2i", 0.2469, 0.7335, 0.1536], ["Sr", "2i", 0.329, 0.2857, 0.6389], ["Sr", "2i", 0.3656, 0.874, 0.862], ["V", "2i", 0.1581, 0.8188, 0.4172], ["V", "2i", 0.1649, 0.196, 0.0891], ["V", "2i", 0.2205, 0.3987, 0.8909], ["V", "2i", 0.4453, 0.802, 0.6132], ["O", "2i", 0.0088, 0.3266, 0.5455], ["O", "2i", 0.0075, 0.8715, 0.8407], ["O", "2i", 0.0495, 0.9711, 0.3505], ["O", "2i", 0.0732, 0.2826, 0.9722], ["O", "2i", 0.0742, 0.4341, 0.7887], ["O", "2i", 0.3004, 0.6747, 0.3405], ["O", "2i", 0.3013, 0.3628, 0.1651], ["O", "2i", 0.3025, 0.6585, 0.6705], ["O", "2i", 0.3042, 0.9362, 0.5304], ["O", "2i", 0.3089, 0.0091, 0.0534], ["O", "2i", 0.3132, 0.6032, 0.9575], ["O", "2i", 0.3842, 0.3183, 0.4508], ["O", "2i", 0.3914, 0.2525, 0.8405], ["O", "2i", 0.4587, 0.034, 0.2901]], "relaxed_in": "r²SCAN", "starting_structure": "a calculated one from the Materials Project"}, "values": {"electron_mass_mₑ": 11, "electron_masses_by_direction_mₑ": {"at 32° from b": 4.8, "at 32° from the normal to the bc plane": 28, "at 6° from the normal to the ab plane": "over 50"}, "electron_density_of_states_mass_mₑ": 11, "effective_density_of_conduction_states_at_300_K_per_cm3": 8.9e+20, "conduction_bottom_at": "zone-boundary point k = (0.5, 0, −0.5)", "distance_to_the_next_conduction_band_eV": 0.0, "hole_mass_mₑ": 32, "hole_masses_by_direction_mₑ": {"at 20° from b": 20, "at 21° from a": 33, "at 6° from the normal to the ab plane": "over 50"}, "hole_density_of_states_mass_mₑ": 13, "effective_density_of_valence_states_at_300_K_per_cm3": 1.1e+21, "valence_top_at": "zone-boundary point k = (0, 0.5, −0.5)", "distance_to_the_next_valence_band_eV": 0.01}, "ground_state": {"method": "r²SCAN", "program": "dft", "energy_above_hull_meV_per_atom": 0, "magnetic_order": "none"}, "notes_on_the_results": {"notes": ["Electrons, whose edge lies at the zone-boundary point k = (0.5, 0, −0.5): 4.79 mₑ at 32° from b, 28.3 at 32° from the normal to the bc plane and 55 at 6° from the normal to the ab plane, with a harmonic mean of 11.4. Their density-of-states mass, with all bands and valleys, is 10.8 mₑ. At the edge's own wavevector, the next band lies 0.14 eV higher. Among the states within 0.1 eV of the edge, that vertical distance falls to zero.", "Holes, whose edge lies at the zone-boundary point k = (0, 0.5, −0.5): 19.9 mₑ at 20° from b, 32.6 at 21° from a and 78 at 6° from the normal to the ab plane, with a harmonic mean of 31.9. Their density-of-states mass, with all bands and valleys, is 12.7 mₑ. At the edge's own wavevector, the next band lies 0.12 eV lower. Among the states within 0.1 eV of the edge, that vertical distance falls to about 0.01 eV."], "on_the_method": {"known_error": "We have no test on bands as narrow as its electrons' and holes', whose masses depend strongly on the functional, and whose real carriers often hop as small polarons."}}, "run_times": {"this_property": ["r²SCAN single point with band energies, 5 runs (44 atoms, 18 k-points): from 41 s (bands at 14 k-points) to 20 min (bands at 320 k-points) on 16 vCPUs, summing to 44 min.", "BoltzTraP2, band interpolation and Boltzmann transport (44 atoms, 23 bands, 306 irreducible k-points): 9 s on 4 vCPUs (AMD EPYC).", "Together these used 12 vCPU-hours."]}}